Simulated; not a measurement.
{"formula": "FrU(PO4)2", "space_group": "P-3m1", "property": "relaxed structure and formation energy", "method": {"name": "r²SCAN+U (U = 1 eV on uranium)", "program": "dft", "known_error": "On oxides and halides of Ce and uranium in our tests, it missed measured formation enthalpies by 0.04 eV per atom on average."}, "notes": ["DFT took every step of the relaxation. No distortion of lower symmetry was looked for, except any that an order of spins or orbitals brings, so the crystal may be unstable against one.", "The values with spin–orbit coupling rest on a further run, with no atom moved and the spins started along c. All the others leave it out.", "The hull is built from a list of measured and predicted phases of these elements, in the same method. Most of those were relaxed by a learned potential and then loosely by DFT, which in a few left the potential's cell as it was.", "The energies of the metals with a U, and of O₂, F₂ and Cl₂, each have a shift that is fitted to measured formation enthalpies.", "A label such as O1 counts that element's sites, in the structure's order.", "Nearly all the compounds of Fr from which the hull is built are copies of like elements' compounds, so a missing competing phase is likelier than usual.", "The moments on uranium are the spins alone, without the orbital moment, which opposes the spin and is usually as large or larger. The real moments on uranium, and their order, may be quite different, or they may vanish.", "Francium and uranium have no stable isotopes, so this crystal is radioactive.", "The formation energy isn't corrected for spin–orbit coupling.", "In our tests on UO₂, CeO₂ and CeF₃, the gap in r²SCAN+U was about 1 to 3 eV too narrow (against the measured gaps in Chen and Kaltsoyannis, J. Phys. Chem. C 126, 11426, 2022; Lukens et al., Chemical Science, 2023; and Itoh et al., Journal of Luminescence, 2009).", "With spin–orbit coupling a gap in r²SCAN+U is usually too narrow, so it needn't be nearer the real one than the gap without.", "r²SCAN+U can choose the wrong magnetic order, or give one to a crystal that really has none."], "caution": "Some of these results are doubtful; see the notes after them.", "values": {"formation_energy_eV_per_atom": -2.831, "energy_above_hull_meV_per_atom": 0, "band_gap_eV": 2.61, "gap_is_direct": true, "least_direct_gap_eV": 2.61, "density_g_per_cm3": 4.61, "volume_Å3_per_atom": 19.52, "magnetic_order": "ferromagnetic", "kind_of_order_is_decided_in_this_method": false, "net_moment_μB_per_formula_unit": 1.0, "band_gap_with_spin_orbit_eV": 2.33, "dimensions_of_bonding": 3, "is_polar": false, "nearest_neighbours_Å": {"P–O": 1.48, "U–O": 2.14, "Fr–O": 3.37}, "neighbours": {"Fr": "12 O (6 at 3.37 and 6 at 3.67 Å)", "U": "6 O at 2.14 Å [UO₆ octahedron]", "P": "4 O (1 at 1.48 and 3 at 1.56 Å)", "O1": "1 P at 1.48 Å and 3 Fr at 3.37 Å", "O2": "1 P at 1.56 Å, 1 U at 2.14 Å and 1 Fr at 3.67 Å"}, "lowest_mixture_of_other_formulas": [{"formula": "Fr2UO2(P2O7)", "space_group": "Pmmn", "share_of_atoms": 0.583, "formation_energy_eV_per_atom": -2.779, "structure_is_by_analogy": true}, {"formula": "UP2O7", "space_group": "Pna2_1", "share_of_atoms": 0.417, "formation_energy_eV_per_atom": -2.893, "structure_is_from": "the Materials Project"}], "energy_above_that_mixture_meV_per_atom": -5}, "structure": {"cell": {"a": 5.486, "c": 8.988}, "sites": [["Fr", "1a", 0, 0, 0], ["U", "1b", 0, 0, 0.5], ["P", "2d", "1/3", "2/3", 0.2919], ["O", "2d", "1/3", "2/3", 0.1274], ["O", "6i", 0.182, 0.818, 0.3598]], "relaxed_in": "r²SCAN+U (U = 1 eV on uranium)", "before_relaxation": {"source": "a guess, made by putting other elements into another crystal's structure, with its cell estimated from like compounds, by learned potentials and a fit to DFT's volumes", "space_group": "P-3m1", "cell": {"a": 5.509, "c": 8.712}, "sites": [["Fr", "1a", 0, 0, 0], ["U", "1b", 0, 0, 0.5], ["P", "2d", "1/3", "2/3", 0.2841], ["O", "2d", "1/3", "2/3", 0.1139], ["O", "6i", 0.1821, 0.8179, 0.3546]]}}, "notes_on_the_results": {"notes": ["Another state ties with parallel spins, which are shown by convention.", "The lowest orders that were compared lie within 1 meV per magnetic atom of each other, so in this method the crystal would order only below about 10 K, if at all, unless other pairs of spins couple more strongly.", "Through its 6 O, U shares corners with 6 P. Through its 4 O, P shares corners with 3 U. That count leaves out Fr.", "The formation energy is relative to bcc Fr (a calculated form, as the solid has never been made), uranium's fitted energy, black P (measured enthalpies usually start from red P or else from white P, which lies higher) and O₂'s fitted energy.", "Another structure of this formula, one built by analogy with a form of CsUP₂O₈, in space group P2_1/m, lies 12 meV per atom above the crystal.", "The relaxed crystal is itself among the listed phases, one built by analogy with a form of CsUP₂O₈.", "The magnetic order is undecided, since the lowest states are too close to rank with confidence.", "The gap depends on the order: in r²SCAN+U and on the same k-points, another state, with opposed spins and no net moment, has a gap that is 0.06 eV wider.", "Occupations of the f shells' natural orbitals, out of 1 for each spin, with U = 1 eV on uranium: U, majority 0.99, 0.21, 0.17 × 2, 0.09 × 3 and minority 0.16, 0.14 × 2, 0.09 × 2, 0.08, 0.00. These 5f orbitals are found without spin–orbit coupling, which would mix them, so the real states are combinations of them.", "The electrons with a U may settle in several states, and this is the lowest that a search found in this cell.", "The band gap is direct, at L. Both edges of the gap belong to the majority spin. The valence bands are as high at K, to within 0.01 eV."]}, "run_times": {"relaxation_and_ground_state": ["r²SCAN+U single point, 8 runs: from 8 s (12 atoms, 36 k-points, spin-polarised, light settings) to 32 s (12 atoms, 72 k-points, spin-polarised, light settings) on 4 vCPUs, summing to 2.4 min.", "r²SCAN+U single point, 4 runs (spin-polarised): from 10 s (12 atoms, 240 k-points) to 50 s (24 atoms, 120 k-points) on 16 vCPUs (AMD EPYC), summing to 86 s.", "r²SCAN+U search for the lowest filling of the orbitals, 2 runs (12 atoms, 18 k-points, spin-polarised, light settings): 7 to 30 s each on 4 vCPUs (AMD EPYC).", "r²SCAN+U relaxation (12 atoms, 48 k-points, spin-polarised, 6 steps): 2.5 min on 4 vCPUs (Intel Xeon).", "r²SCAN+U single point with band energies, 2 runs (12 atoms, 240 k-points, spin-polarised): 13 s (bands at 18 k-points) and 14 s (bands at 41 k-points) on 16 vCPUs (AMD EPYC).", "r²SCAN+U single point with band energies (12 atoms, 36 k-points, bands at 15 k-points, spin-polarised): 27 s on 4 vCPUs (Intel Xeon).", "r²SCAN+U+SOC single point with band energies, 2 runs (12 atoms, 36 k-points): 26 s (bands at 15 k-points) and 2.8 min (with a search for the band edges over many further k-points) on 16 vCPUs.", "Together these used 1.8 vCPU-hours."]}}